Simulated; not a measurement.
{"formula": "Sr2MnRh4Ge3", "space_group": "P-4m2", "property": "electric field gradients and quadrupole couplings", "method": {"name": "r²SCAN", "program": "dft", "known_error": "In our tests on 74 crystals, none a known magnet or with a U, 83 quadrupole couplings lay typically 10% from the measured ones, but small ones can be far off, and in four salts with nearly degenerate d orbitals Fe's Mössbauer splittings were mostly 1.6 to 3 times too large."}, "notes": ["The gradients are for atoms at rest. Vzz is the tensor's principal value of largest size. A coupling is the size of eQVzz/h, for the isotope's tabulated quadrupole moment Q (Stone, IAEA, INDC(NDS)-0833, 2021). A site's number counts its element's sites in the structure's order.", "The gradients are those of the magnetic state, whose order, uneven filling of the orbitals or slight distortion can give a site a gradient or an asymmetry that the structure's symmetry forbids. Where it makes a site's atoms differ, the largest is given. An NQR line leaves out the hyperfine field of that order, which would split it.", "The remaining notes are on the crystal's structure and ground state.", "r²SCAN can give a metal moments that are too large, or that the real one lacks, and can choose the wrong order."], "caution": "Some of these results are doubtful; see the notes after them.", "structure": {"cell": {"a": 4.25, "c": 10.351}, "sites": [["Sr", "2g", 0, 0.5, 0.2511], ["Mn", "1a", 0, 0, 0], ["Rh", "1c", 0.5, 0.5, 0.5], ["Rh", "1d", 0, 0, 0.5], ["Rh", "2g", 0, 0.5, 0.8691], ["Ge", "1b", 0.5, 0.5, 0], ["Ge", "2g", 0, 0.5, 0.6233]], "relaxed_in": "r²SCAN", "starting_structure": "a calculated one from the Alexandria database"}, "values": {"sites": {"Sr": {"Vzz_1e21_V_per_m2": 0.93, "asymmetry": 0.81, "isotope": "87Sr", "quadrupole_coupling_size_MHz": 6.88, "highest_NQR_line_MHz": 1.08}, "Mn": {"Vzz_1e21_V_per_m2": 2.04, "asymmetry": 0.0, "Vzz_axis": "along c", "isotope": "55Mn", "quadrupole_coupling_size_MHz": 16.3, "highest_NQR_line_MHz": 4.88}, "Rh1": {"Vzz_1e21_V_per_m2": 2.63, "asymmetry": 0.0}, "Rh2": {"Vzz_1e21_V_per_m2": 2.68, "asymmetry": 0.0}, "Rh3": {"Vzz_1e21_V_per_m2": 5.14, "asymmetry": 0.62}, "Ge1": {"Vzz_1e21_V_per_m2": -3.59, "asymmetry": 0.0, "isotope": "73Ge", "quadrupole_coupling_size_MHz": 17.0, "highest_NQR_line_MHz": 2.84}, "Ge2": {"Vzz_1e21_V_per_m2": -4.26, "asymmetry": 0.03, "isotope": "73Ge", "quadrupole_coupling_size_MHz": 20.2, "highest_NQR_line_MHz": 3.36}}}, "ground_state": {"method": "r²SCAN", "program": "dft", "energy_above_hull_meV_per_atom": 12, "magnetic_order": "antiferromagnetic"}, "notes_on_the_results": {"notes": ["By Löwdin's projections, Mn's d orbitals hold 5.50 electrons, and dxy + dx²−y² − (dxz + dyz)/2 − dz² is −0.02, with z along the axis of Vzz. These counts move charge from anions to cations, so they compare only between sites with like neighbours, and to about 0.03 electron. A positive imbalance makes Vzz more positive, but uneven p orbitals, which aren't counted, often outweigh it.", "At Sr, Rh1, Rh2, Rh3, Ge1 and Ge2, a coarser mesh of k-points may change the gradient by up to a quarter, or by 0.04 × 10²¹ V/m² where it is small.", "Where the asymmetry is near 1, Vzz's sign and axis say little."]}, "run_times": {"this_property": ["r²SCAN single point with electric field gradients, 2 runs (20 atoms, spin-polarised): 88 s (256 k-points) and 3.3 min (486 k-points) on 16 vCPUs (AMD EPYC).", "r²SCAN single point (20 atoms, 256 k-points, spin-polarised): 2.0 min on 16 vCPUs (AMD EPYC).", "Together these used 1.8 vCPU-hours."]}}